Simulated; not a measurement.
{"formula": "NiSnBr6", "space_group": "P-31c", "property": "refractive index and optical absorption", "method": {"name": "r²SCAN+U+rVV10 by independent particles, moved to HSE06's gap, without excitons, local fields, phonons or spin–orbit coupling", "program": "dft", "known_error": "We have no test on magnets, and in our tests on 54 other crystals with direct gaps over 1.2 eV, it missed the refractive index measured below the gap by 3% on average."}, "notes": ["In a magnet one shift for all transitions is crude, and those within an ion's own shell, which colour many such crystals, are missing. Local fields would lower the index and the absorption most for light polarised perpendicular to its layers. In our tests on four layered semiconductors, that index less the one within the layers was 0.2 to 0.6 too high, so a large birefringence may be half the real one, and a small one many times too small or of the wrong sign.", "Spin–orbit coupling, which is left out, narrows the band gap by an estimated 0.11 eV, and may move the onsets by as much.", "The onsets share the error of HSE06's gap. In our tests on 44 magnetic insulators of 3d metals, HSE06 missed the measured gap, mostly an edge of absorption, by 0.7 eV on average, and was usually too wide.", "The remaining notes are on the crystal's structure and ground state.", "In our tests on five chlorides and bromides, the gap in r²SCAN with a U was up to 1.5 eV too narrow.", "With spin–orbit coupling a gap in r²SCAN+U+rVV10 is usually too narrow, so it needn't be nearer the real one than the gap without.", "r²SCAN+U+rVV10 can choose the wrong magnetic order, or give one to a crystal that really has none."], "values": {"refractive_index_at_long_wavelengths": 2.1, "electronic_permittivity": 4.4, "refractive_index_at_589_nm": 2.2, "refractive_index_at_589_nm_by_polarisation": {"across c": 2.22, "along c": 2.17}, "birefringence_at_long_wavelengths": 0.04, "birefringence_at_589_nm": 0.046, "abbe_number": 12, "onset_of_direct_absorption_at_1_per_μm_eV": 3.14, "onset_above_band_gap_eV": 0.17, "onset_of_direct_absorption_at_10_per_μm_eV": 3.31, "direct_absorption_at_589_nm_per_μm": 0, "efficiency_of_an_ideal_solar_cell_0.5_μm_thick_by_direct_absorption_percent": 3.3}, "structure": {"cell": {"a": 6.502, "c": 12.394}, "sites": [["Ni", "2a", 0, 0, 0.25], ["Sn", "2c", "1/3", "2/3", 0.25], ["Br", "12i", 0.0118, 0.3261, 0.1296]], "relaxed_in": "r²SCAN+U+rVV10 (U = 2.4 eV on Ni)", "starting_structure": "a calculated one, made by putting other elements into a structure from the Materials Project or the Crystallography Open Database and relaxing it with the learned potential PET-OMat"}, "ground_state": {"method": "r²SCAN+U+rVV10", "program": "dft", "energy_above_hull_meV_per_atom": 0, "magnetic_order": "antiferromagnetic"}, "notes_on_the_results": {"notes": ["Every transition is moved up by 0.68 eV, which makes the least direct gap 2.99 eV, as in HSE06. That is also its band gap, to within 0.02 eV.", "The transition across r²SCAN+U+rVV10's least direct gap, at Γ, is weak: its Kane energy 2|p|²/m is 0.02 eV, as a mean over polarisations (0.03 across c and 0.00 along c). That is summed over the 2 transitions within about 0.03 eV of the lowest. The first transition at that point whose mean Kane energy is 1 eV or more lies 0.20 eV higher.", "The polarisations' onsets lie close together: their spread, from where one reaches 1 per μm to where all do, is 0.04 eV.", "Up to 10 eV, the mean ε₂, smoothed by 0.1 eV, has 5 peaks, of which the lowest in energy and the most prominent are 3.0 at 3.8 eV, 2.4 at 5.3 eV, 5.9 at 7.1 eV and 6.9 at 8.1 eV.", "Sunlight (AM1.5G) offers 2.0 mA/cm² above the band gap of 2.98 eV, of which a film 500 nm thick on a mirror, with no reflection at its front, absorbs 1.4. With only the radiative loss of a perfect absorber with that gap, a film's efficiency would be 3.3%."]}, "run_times": {"this_property": ["HSE06 single point with band energies (16 atoms, 32 k-points, bands at 4 k-points, spin-polarised): 3.0 min on 16 vCPUs (Intel Xeon).", "r²SCAN+U+rVV10 single point with independent-particle optics (16 atoms, 108 k-points, 165 bands, k·p interpolation between the k-points, spin-polarised): 2.0 min on 16 vCPUs (Intel Xeon).", "r²SCAN+U+rVV10 single point with independent-particle optics (16 atoms, 108 k-points, 1 k-point for the optics, 40 empty bands, spin-polarised): 50 s on 16 vCPUs (Intel Xeon).", "Together these used 94 vCPU-minutes."]}}